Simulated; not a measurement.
{"formula": "Y4RhS3", "space_group": "Cmmm", "property": "electric field gradients and quadrupole couplings", "method": {"name": "r²SCAN", "program": "dft", "known_error": "In our tests on 74 crystals, 83 quadrupole couplings of various elements lay typically 10% from the measured ones, and within 25% four times in five, though small ones can be far off."}, "notes": ["The gradients are for atoms at rest. Vzz is the tensor's principal value of largest size. A coupling is the size of eQVzz/h, for the isotope's tabulated quadrupole moment Q (Stone, IAEA, INDC(NDS)-0833, 2021). A site's number counts its element's sites in the structure's order."], "caution": "Some of these results are doubtful; see the notes after them.", "structure": {"cell": {"a": 7.996, "b": 11.259, "c": 3.907}, "sites": [["Y", "4g", 0.2605, 0, 0], ["Y", "4j", 0, 0.2535, 0.5], ["Rh", "2c", 0.5, 0, 0.5], ["S", "2d", 0, 0, 0.5], ["S", "4e", 0.25, 0.25, 0]], "relaxed_in": "r²SCAN", "starting_structure": "a calculated one from the Alexandria database"}, "values": {"sites": {"Y1": {"Vzz_1e21_V_per_m2": 2.22, "asymmetry": 0.53}, "Y2": {"Vzz_1e21_V_per_m2": -2.93, "asymmetry": 0.29}, "Rh": {"Vzz_1e21_V_per_m2": -3.79, "asymmetry": 0.15}, "S1": {"Vzz_1e21_V_per_m2": 0.88, "asymmetry": 0.45, "Vzz_axis": "along b (towards a neighbouring Y)", "isotope": "33S", "quadrupole_coupling_size_MHz": 1.47, "highest_NQR_line_MHz": 0.759}, "S2": {"Vzz_1e21_V_per_m2": -1.41, "asymmetry": 0.94, "Vzz_axis": "at 70° to its shortest bond (to Y)", "isotope": "33S", "quadrupole_coupling_size_MHz": 2.37, "highest_NQR_line_MHz": 1.34}}}, "ground_state": {"method": "r²SCAN", "program": "dft", "energy_above_hull_meV_per_atom": 44, "magnetic_order": "none"}, "notes_on_the_results": {"notes": ["By Löwdin's projections, S1's p orbital along the axis of Vzz holds 1.59 electrons, and the two across it 1.60 each on average; S2's p orbital along the axis of Vzz holds 1.59 electrons, and the two across it 1.59 each on average. These counts move charge from anions to cations, so they compare only between sites with like neighbours, and to about 0.03 electron. In our tests an imbalance of under 0.2 electron followed the gradient poorly.", "At Y1, Y2 and Rh, a coarser mesh of k-points may change the gradient by up to a quarter, or by 0.04 × 10²¹ V/m² where it is small.", "Where the asymmetry is near 1, Vzz's sign and axis say little."]}, "run_times": {"this_property": ["r²SCAN single point with electric field gradients, 2 runs (8 atoms): 9 s (1,024 k-points) and 14 s (2,376 k-points) on 16 vCPUs (AMD EPYC).", "r²SCAN single point (8 atoms, 528 k-points): 21 s on 4 vCPUs (AMD EPYC).", "Together these used 7.5 vCPU-minutes."]}}